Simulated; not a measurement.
{"material": "Mg₀.₀₆₂₅Zn₀.₉₃₇₅O/Mg₀.₁₈₇₅Zn₀.₈₁₂₅O on ZnO(0001)", "family": "junctions of wurtzite nitrides and oxides", "design": {"substrate": "ZnO", "face": "0001", "first": "Mg0.0625Zn0.9375O", "second": "Mg0.1875Zn0.8125O"}, "junction": "Mg₀.₀₆₂₅Zn₀.₉₃₇₅O/Mg₀.₁₈₇₅Zn₀.₈₁₂₅O on ZnO(0001)", "substrate": "ZnO", "face": "0001", "method": "VASP. Each layer is strained to the substrate's lattice and relaxed in r²SCAN+rVV10. Its band edges are HSE06's, plus the shift that spin–orbit coupling gives the valence edge in r²SCAN. A superlattice of the two, relaxed in r²SCAN, lines them up. An alloy's conduction edge is the centre of its lowest unfolded valley.", "check_against_measurements": {"summary": "Against ten measured wurtzite junctions, all with GaN or ZnO as one side, changes in the barrier for holes were worse than predicting none. That comes from ScAlN on GaN, which missed a second-hand value (Jin et al., 2020, as quoted by Lonergan et al., 2026) by 0.79 eV. Our DFT code gives the same barrier within 0.01, and the cause is unchecked. Scandium was left out of these rules after that was seen. The other nine missed by 0.07 on average, where their measured barriers average only 0.11 and none is over 0.25, so they miss the bar too. Of four barriers for electrons, two came out at about half the measured value, and one at over twice it. Larger barriers are unchecked, and the gaps weren't scored.", "properties": {"barrier for electrons": {"bar": "missed, with only four measured junctions against the six needed, which were 0.18 eV off on barriers that average 0.33", "least_change_taken_as_resolved": "0.35 eV"}, "barrier for holes": {"bar": "missed, with an error in a change of 0.25 eV, or 0.09 without one junction with scandium, where predicting no change has 0.17 and the bar is half of that", "least_change_taken_as_resolved": "0.35 eV"}}, "failed": {"barrier for holes, counting one junction with scandium, which was then left out of the family": "an error in a change of 0.25 eV, against a bar of 0.09 and 0.17 for predicting no change"}}, "limits": "The atoms are at rest and the interfaces abrupt. Each layer is taken as coherent and uniform, whether or not it could be grown so. This method's gaps are mostly too small, by up to about 0.3 eV in cubic III–V compounds, 0.5 in cubic II–VI ones and 0.9 in ZnO, so it can close a narrow gap that is really open. On this polar face the layers' polarisation gives them fields. The barriers are the steps at the interfaces, without those. An alloy's small cell can split its top valence bands without any strain, which lifts its valence edge. The small cell also mixes the valleys, so the conduction edge can lie 0.3 eV above the cell's lowest level, and is then uncertain by about 0.1. The line-up is the mean over two cuts of the alloy's cell, of which the first is shown.", "definition": "A barrier is the step in energy that a carrier meets in passing from the first layer into the second, as the mean of the superlattice's two interfaces. For electrons it is the second layer's conduction edge less the first's, and for holes the first layer's valence edge less the second's.", "barriers_eV": {"HSE06": {"electrons": 0.16, "holes": 0.09}, "HSE06 with spin–orbit coupling": {"electrons": 0.16, "holes": 0.091}}, "alignment_as_calculated": "of type I, with both carriers in the first layer, though its smaller barrier is near enough to zero for the method's error to change the type", "fields_along_0001_in_the_superlattices_layers_MV_per_cm": [-0.3, 0.4], "first_layer": {"material": "Mg0.0625Zn0.9375O", "cell": "one special quasirandom structure of 32 atoms", "unstrained_a_by_Vegards_law_A": 3.229, "mean_strain_in_plane_percent": -0.03, "strain_along_growth_axis_percent": -0.1, "mean_tensile_stress_in_plane_GPa": -0.2, "mean_bond_lengths_A": {"Mg–O": 1.957, "Zn–O": 1.97}, "band_gap_eV": {"HSE06": 2.628, "HSE06 with spin–orbit coupling": 2.606}, "HSE06_valleys_above_conduction_edge_eV": {"Γ": [0.0], "U": [4.74, 4.74, 4.74], "M": [5.28, 5.28, 5.28], "K": [6.69]}, "r2SCAN_splitting_of_top_two_valence_bands_by_strain_and_the_cells_low_symmetry_eV": 0.035, "structure_before_relaxing": {"cell_A": [[6.456, 0.0, 0.0], [-3.228, 5.591, 0.0], [0.0, 0.0, 10.428]], "symbols": ["Mg", "O", "Zn", "O", "Zn", "O", "Zn", "O", "Zn", "O", "Zn", "O", "Zn", "O", "Zn", "O", "Zn", "O", "Zn", "O", "Zn", "O", "Zn", "O", "Zn", "O", "Zn", "O", "Zn", "O", "Zn", "O"], "positions_A": [[0.0, 1.864, 1.303], [0.0, 1.864, 3.259], [1.614, 0.932, 3.91], [1.614, 0.932, 0.652], [0.0, 1.864, 6.517], [0.0, 1.864, 8.473], [1.614, 0.932, 9.124], [1.614, 0.932, 5.866], [-1.614, 4.659, 1.303], [-1.614, 4.659, 3.259], [0.0, 3.727, 3.91], [0.0, 3.727, 0.652], [-1.614, 4.659, 6.517], [-1.614, 4.659, 8.473], [0.0, 3.727, 9.124], [0.0, 3.727, 5.866], [3.228, 1.864, 1.303], [3.228, 1.864, 3.259], [4.842, 0.932, 3.91], [4.842, 0.932, 0.652], [3.228, 1.864, 6.517], [3.228, 1.864, 8.473], [4.842, 0.932, 9.124], [4.842, 0.932, 5.866], [1.614, 4.659, 1.303], [1.614, 4.659, 3.259], [3.228, 3.727, 3.91], [3.228, 3.727, 0.652], [1.614, 4.659, 6.517], [1.614, 4.659, 8.473], [3.228, 3.727, 9.124], [3.228, 3.727, 5.866]]}, "structure_after_relaxing": {"cell_A": [[6.456, 0.0, 0.0], [-3.228, 5.591, 0.0], [0.0, 0.0, 10.415]], "symbols": ["Mg", "O", "Zn", "O", "Zn", "O", "Zn", "O", "Zn", "O", "Zn", "O", "Zn", "O", "Zn", "O", "Zn", "O", "Zn", "O", "Zn", "O", "Zn", "O", "Zn", "O", "Zn", "O", "Zn", "O", "Zn", "O"], "positions_A": [[0.0, 1.864, 1.277], [-0.0, 1.864, 3.242], [1.607, 0.936, 3.897], [1.607, 0.936, 0.664], [0.0, 1.864, 6.509], [0.0, 1.864, 8.486], [1.621, 0.928, 9.105], [1.612, 0.933, 5.872], [-1.605, 4.664, 1.288], [-1.612, 4.66, 3.267], [-0.0, 3.719, 3.897], [0.0, 3.719, 0.664], [-1.615, 4.659, 6.496], [-1.615, 4.658, 8.472], [-0.0, 3.735, 9.105], [0.0, 3.725, 5.872], [3.228, 1.854, 1.288], [3.228, 1.861, 3.267], [4.849, 0.936, 3.897], [4.849, 0.936, 0.664], [3.228, 1.865, 6.496], [3.228, 1.865, 8.472], [4.835, 0.928, 9.105], [4.844, 0.933, 5.872], [1.605, 4.664, 1.288], [1.612, 4.66, 3.267], [3.228, 3.727, 3.89], [3.228, 3.727, 0.668], [1.615, 4.659, 6.497], [1.615, 4.658, 8.472], [3.228, 3.727, 9.107], [3.228, 3.727, 5.867]]}}, "second_layer": {"material": "Mg0.1875Zn0.8125O", "cell": "one special quasirandom structure of 32 atoms", "unstrained_a_by_Vegards_law_A": 3.229, "mean_strain_in_plane_percent": -0.03, "strain_along_growth_axis_percent": -0.24, "mean_tensile_stress_in_plane_GPa": -0.6, "mean_bond_lengths_A": {"Mg–O": 1.957, "Zn–O": 1.97}, "band_gap_eV": {"HSE06": 2.879, "HSE06 with spin–orbit coupling": 2.857}, "HSE06_valleys_above_conduction_edge_eV": {"Γ": [0.0], "U": [4.62, 4.6, 4.62], "M": [5.2, 5.18, 5.2], "K": [6.39]}, "r2SCAN_splitting_of_top_two_valence_bands_by_strain_and_the_cells_low_symmetry_eV": 0.035, "structure_before_relaxing": {"cell_A": [[6.456, 0.0, 0.0], [-3.228, 5.591, 0.0], [0.0, 0.0, 10.424]], "symbols": ["Mg", "O", "Zn", "O", "Zn", "O", "Zn", "O", "Zn", "O", "Zn", "O", "Zn", "O", "Zn", "O", "Mg", "O", "Zn", "O", "Zn", "O", "Zn", "O", "Zn", "O", "Mg", "O", "Zn", "O", "Zn", "O"], "positions_A": [[0.0, 1.864, 1.303], [0.0, 1.864, 3.257], [1.614, 0.932, 3.909], [1.614, 0.932, 0.652], [0.0, 1.864, 6.515], [0.0, 1.864, 8.469], [1.614, 0.932, 9.121], [1.614, 0.932, 5.863], [-1.614, 4.659, 1.303], [-1.614, 4.659, 3.257], [0.0, 3.727, 3.909], [0.0, 3.727, 0.652], [-1.614, 4.659, 6.515], [-1.614, 4.659, 8.469], [0.0, 3.727, 9.121], [0.0, 3.727, 5.863], [3.228, 1.864, 1.303], [3.228, 1.864, 3.257], [4.842, 0.932, 3.909], [4.842, 0.932, 0.652], [3.228, 1.864, 6.515], [3.228, 1.864, 8.469], [4.842, 0.932, 9.121], [4.842, 0.932, 5.863], [1.614, 4.659, 1.303], [1.614, 4.659, 3.257], [3.228, 3.727, 3.909], [3.228, 3.727, 0.652], [1.614, 4.659, 6.515], [1.614, 4.659, 8.469], [3.228, 3.727, 9.121], [3.228, 3.727, 5.863]]}, "structure_after_relaxing": {"cell_A": [[6.456, 0.0, 0.0], [-3.228, 5.591, 0.0], [0.0, 0.0, 10.397]], "symbols": ["Mg", "O", "Zn", "O", "Zn", "O", "Zn", "O", "Zn", "O", "Zn", "O", "Zn", "O", "Zn", "O", "Mg", "O", "Zn", "O", "Zn", "O", "Zn", "O", "Zn", "O", "Mg", "O", "Zn", "O", "Zn", "O"], "positions_A": [[0.0, 1.86, 1.274], [-0.0, 1.865, 3.244], [1.625, 0.941, 3.885], [1.613, 0.946, 0.667], [0.0, 1.858, 6.488], [0.0, 1.858, 8.468], [1.613, 0.917, 9.091], [1.617, 0.929, 5.864], [-1.607, 4.677, 1.285], [-1.62, 4.662, 3.267], [-0.0, 3.732, 3.881], [0.0, 3.722, 0.667], [-1.619, 4.651, 6.484], [-1.616, 4.65, 8.459], [-0.0, 3.727, 9.089], [0.0, 3.722, 5.862], [3.228, 1.856, 1.27], [3.228, 1.88, 3.237], [4.831, 0.941, 3.885], [4.843, 0.946, 0.667], [3.228, 1.868, 6.499], [3.228, 1.861, 8.476], [4.843, 0.917, 9.091], [4.839, 0.929, 5.864], [1.608, 4.677, 1.285], [1.62, 4.662, 3.267], [3.228, 3.728, 3.875], [3.228, 3.724, 0.683], [1.619, 4.651, 6.484], [1.616, 4.65, 8.459], [3.228, 3.73, 9.103], [3.228, 3.721, 5.84]]}}, "superlattice_before_relaxing": {"cell_A": [[6.456, 0.0, 0.0], [-3.228, 5.591, 0.0], [0.0, 0.0, 31.219]], "symbols": ["Mg", "O", "Zn", "O", "Zn", "O", "Zn", "O", "Zn", "O", "Zn", "O", "Zn", "O", "Zn", "O", "Zn", "O", "Zn", "O", "Zn", "O", "Zn", "O", "Zn", "O", "Zn", "O", "Zn", "O", "Zn", "O", "Mg", "O", "Zn", "O", "Zn", "O", "Zn", "O", "Zn", "O", "Zn", "O", "Zn", "O", "Zn", "O", "Mg", "O", "Zn", "O", "Zn", "O", "Zn", "O", "Zn", "O", "Zn", "O", "Zn", "O", "Zn", "O", "Mg", "O", "Zn", "O", "Zn", "O", "Zn", "O", "Zn", "O", "Mg", "O", "Zn", "O", "Zn", "O", "Mg", "O", "Zn", "O", "Zn", "O", "Zn", "O", "Mg", "O", "Zn", "O", "Zn", "O", "Mg", "O"], "positions_A": [[0.0, 1.864, 1.277], [-0.0, 1.864, 3.242], [1.607, 0.936, 3.897], [1.607, 0.936, 0.664], [0.0, 1.864, 6.509], [0.0, 1.864, 8.486], [1.621, 0.928, 9.105], [1.612, 0.933, 5.872], [-1.605, 4.664, 1.288], [-1.612, 4.66, 3.267], [0.0, 3.719, 3.897], [0.0, 3.719, 0.664], [-1.615, 4.659, 6.496], [-1.615, 4.658, 8.472], [-0.0, 3.735, 9.105], [0.0, 3.725, 5.872], [3.228, 1.854, 1.288], [3.228, 1.861, 3.267], [4.849, 0.936, 3.897], [4.849, 0.936, 0.664], [3.228, 1.865, 6.496], [3.228, 1.865, 8.472], [4.835, 0.928, 9.105], [4.844, 0.933, 5.872], [1.605, 4.664, 1.288], [1.612, 4.66, 3.267], [3.228, 3.727, 3.89], [3.228, 3.727, 0.668], [1.615, 4.659, 6.497], [1.615, 4.658, 8.472], [3.228, 3.727, 9.107], [3.228, 3.727, 5.867], [0.0, 1.864, 11.693], [-0.0, 1.864, 13.658], [1.607, 0.936, 14.312], [1.607, 0.936, 11.079], [-1.605, 4.664, 11.704], [-1.612, 4.66, 13.682], [0.0, 3.719, 14.312], [0.0, 3.719, 11.079], [3.228, 1.854, 11.704], [3.228, 1.861, 13.682], [4.849, 0.936, 14.312], [4.849, 0.936, 11.079], [1.605, 4.664, 11.703], [1.612, 4.66, 13.682], [3.228, 3.727, 14.306], [3.228, 3.727, 11.083], [0.0, 1.86, 16.897], [-0.0, 1.865, 18.867], [1.625, 0.941, 19.508], [1.613, 0.946, 16.29], [0.0, 1.858, 22.111], [0.0, 1.858, 24.091], [1.613, 0.917, 24.714], [1.617, 0.929, 21.487], [-1.607, 4.677, 16.908], [-1.62, 4.662, 18.89], [-0.0, 3.732, 19.504], [0.0, 3.722, 16.29], [-1.619, 4.651, 22.107], [-1.616, 4.65, 24.082], [-0.0, 3.727, 24.712], [0.0, 3.722, 21.485], [3.228, 1.856, 16.893], [3.228, 1.88, 18.86], [4.831, 0.941, 19.508], [4.843, 0.946, 16.29], [3.228, 1.868, 22.122], [3.228, 1.861, 24.099], [4.843, 0.917, 24.714], [4.839, 0.929, 21.487], [1.608, 4.677, 16.908], [1.62, 4.662, 18.89], [3.228, 3.728, 19.498], [3.228, 3.724, 16.306], [1.619, 4.651, 22.107], [1.616, 4.65, 24.082], [3.228, 3.73, 24.726], [3.228, 3.721, 21.463], [0.0, 1.86, 27.295], [-0.0, 1.865, 29.264], [1.625, 0.941, 29.906], [1.613, 0.946, 26.688], [-1.607, 4.677, 27.306], [-1.62, 4.662, 29.287], [-0.0, 3.732, 29.902], [0.0, 3.722, 26.688], [3.228, 1.856, 27.29], [3.228, 1.88, 29.257], [4.831, 0.941, 29.906], [4.843, 0.946, 26.688], [1.608, 4.677, 27.306], [1.62, 4.662, 29.287], [3.228, 3.728, 29.896], [3.228, 3.724, 26.703]]}, "superlattice_after_relaxing": {"cell_A": [[6.456, 0.0, 0.0], [-3.228, 5.591, 0.0], [0.0, 0.0, 31.219]], "symbols": ["Mg", "O", "Zn", "O", "Zn", "O", "Zn", "O", "Zn", "O", "Zn", "O", "Zn", "O", "Zn", "O", "Zn", "O", "Zn", "O", "Zn", "O", "Zn", "O", "Zn", "O", "Zn", "O", "Zn", "O", "Zn", "O", "Mg", "O", "Zn", "O", "Zn", "O", "Zn", "O", "Zn", "O", "Zn", "O", "Zn", "O", "Zn", "O", "Mg", "O", "Zn", "O", "Zn", "O", "Zn", "O", "Zn", "O", "Zn", "O", "Zn", "O", "Zn", "O", "Mg", "O", "Zn", "O", "Zn", "O", "Zn", "O", "Zn", "O", "Mg", "O", "Zn", "O", "Zn", "O", "Mg", "O", "Zn", "O", "Zn", "O", "Zn", "O", "Mg", "O", "Zn", "O", "Zn", "O", "Mg", "O"], "positions_A": [[0.0, 1.869, 1.278], [0.0, 1.866, 3.238], [1.607, 0.938, 3.892], [1.605, 0.944, 0.664], [0.0, 1.864, 6.508], [-0.0, 1.863, 8.488], [1.621, 0.928, 9.107], [1.611, 0.934, 5.869], [-1.61, 4.667, 1.282], [-1.612, 4.663, 3.263], [0.0, 3.722, 3.891], [0.0, 3.72, 0.664], [-1.614, 4.659, 6.493], [-1.615, 4.659, 8.471], [-0.0, 3.734, 9.105], [0.0, 3.725, 5.868], [3.228, 1.866, 1.286], [3.228, 1.865, 3.265], [4.849, 0.938, 3.892], [4.852, 0.944, 0.664], [3.228, 1.865, 6.493], [3.228, 1.864, 8.471], [4.835, 0.928, 9.106], [4.845, 0.934, 5.869], [1.61, 4.667, 1.282], [1.612, 4.663, 3.263], [3.228, 3.731, 3.886], [3.228, 3.732, 0.646], [1.614, 4.659, 6.493], [1.615, 4.659, 8.471], [3.228, 3.727, 9.105], [3.228, 3.728, 5.865], [-0.0, 1.865, 11.703], [-0.0, 1.868, 13.666], [1.606, 0.933, 14.317], [1.603, 0.94, 11.085], [-1.606, 4.665, 11.7], [-1.613, 4.662, 13.681], [-0.0, 3.729, 14.317], [-0.0, 3.714, 11.083], [3.228, 1.854, 11.708], [3.228, 1.867, 13.692], [4.849, 0.933, 14.317], [4.853, 0.94, 11.085], [1.605, 4.665, 11.7], [1.613, 4.662, 13.681], [3.228, 3.737, 14.314], [3.228, 3.727, 11.083], [-0.0, 1.859, 16.903], [0.0, 1.866, 18.865], [1.627, 0.942, 19.503], [1.611, 0.951, 16.291], [0.0, 1.853, 22.108], [0.0, 1.85, 24.089], [1.612, 0.911, 24.719], [1.619, 0.925, 21.484], [-1.611, 4.676, 16.9], [-1.624, 4.662, 18.885], [0.0, 3.735, 19.498], [-0.0, 3.717, 16.292], [-1.619, 4.647, 22.106], [-1.616, 4.644, 24.084], [0.0, 3.718, 24.715], [0.0, 3.718, 21.48], [3.228, 1.854, 16.892], [3.228, 1.887, 18.855], [4.829, 0.942, 19.503], [4.845, 0.951, 16.291], [3.228, 1.865, 22.124], [3.228, 1.855, 24.102], [4.844, 0.911, 24.719], [4.838, 0.925, 21.484], [1.611, 4.676, 16.9], [1.624, 4.662, 18.885], [3.228, 3.731, 19.498], [3.228, 3.718, 16.298], [1.62, 4.647, 22.106], [1.616, 4.644, 24.084], [3.228, 3.723, 24.733], [3.228, 3.717, 21.459], [0.0, 1.854, 27.307], [0.0, 1.869, 29.272], [1.63, 0.942, 29.907], [1.612, 0.944, 26.695], [-1.608, 4.671, 27.307], [-1.625, 4.662, 29.288], [0.0, 3.743, 29.905], [0.0, 3.71, 26.693], [3.228, 1.847, 27.298], [3.228, 1.889, 29.259], [4.826, 0.942, 29.907], [4.844, 0.944, 26.695], [1.608, 4.671, 27.307], [1.625, 4.663, 29.288], [3.228, 3.733, 29.904], [3.228, 3.712, 26.71]]}, "run_times": ["r²SCAN+rVV10 relaxation of a strained layer in VASP, 2 runs (32 atoms): 894 to 1,850 s each on 16 vCPUs (AMD EPYC, Intel Xeon).", "r²SCAN and HSE06 levels of a strained layer in VASP, 2 runs (32 atoms): 2,107 to 4,131 s each on 16 vCPUs (AMD EPYC).", "r²SCAN levels of a strained layer, without and with spin–orbit coupling, in VASP, 2 runs (32 atoms): 938 to 1,040 s each on 16 vCPUs (AMD EPYC, Intel Xeon).", "r²SCAN relaxation of the superlattice in VASP, 2 runs (96 atoms): 1,389 to 1,393 s each on 60 vCPUs (AMD EPYC)."]}